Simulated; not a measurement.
{"formula": "HfTa3Mn4", "space_group": "P4/mmm", "property": "electric field gradients and quadrupole couplings", "method": {"name": "r²SCAN", "program": "dft", "known_error": "In our tests on 74 crystals, none a known magnet or with a U, 83 quadrupole couplings lay typically 10% from the measured ones, but small ones can be far off, and in four salts with nearly degenerate d orbitals Fe's Mössbauer splittings were mostly 1.6 to 3 times too large."}, "notes": ["The gradients are for atoms at rest. Vzz is the tensor's principal value of largest size. A coupling is the size of eQVzz/h, for the isotope's tabulated quadrupole moment Q (Stone, IAEA, INDC(NDS)-0833, 2021). A site's number counts its element's sites in the structure's order.", "Spin–orbit coupling is left out, which can move the gradients at and beside Hf and Ta. In our tests it moved some heavy elements' by next to nothing, and Bi's in Bi₂Se₃ by over half.", "The gradients are those of the magnetic state, whose order, uneven filling of the orbitals or slight distortion can give a site a gradient or an asymmetry that the structure's symmetry forbids. Where it makes a site's atoms differ, the largest is given. An NQR line leaves out the hyperfine field of that order, which would split it."], "caution": "Some of these results are doubtful; see the notes after them.", "structure": {"cell": {"a": 3.064, "c": 12.305}, "sites": [["Hf", "1a", 0, 0, 0], ["Ta", "1b", 0, 0, 0.5], ["Ta", "2g", 0, 0, 0.2519], ["Mn", "2h", 0.5, 0.5, 0.1341], ["Mn", "2h", 0.5, 0.5, 0.3779]], "relaxed_in": "r²SCAN", "starting_structure": "a calculated one from the Alexandria database"}, "values": {"sites": {"Hf": {"Vzz_1e21_V_per_m2": -5.76, "asymmetry": 0.0, "isotope": "177Hf", "quadrupole_coupling_size_MHz": 470, "highest_NQR_line_MHz": 101}, "Ta1": {"Vzz_1e21_V_per_m2": 1.37, "asymmetry": 0.0, "isotope": "181Ta", "quadrupole_coupling_size_MHz": 105, "highest_NQR_line_MHz": 22.5}, "Ta2": {"Vzz_1e21_V_per_m2": 1.5, "asymmetry": 0.0, "isotope": "181Ta", "quadrupole_coupling_size_MHz": 115, "highest_NQR_line_MHz": 24.6}, "Mn1": {"Vzz_1e21_V_per_m2": 1.03, "asymmetry": 0.0, "Vzz_axis": "along c", "isotope": "55Mn", "quadrupole_coupling_size_MHz": 8.25, "highest_NQR_line_MHz": 2.47}, "Mn2": {"Vzz_1e21_V_per_m2": -0.86, "asymmetry": 0.0, "Vzz_axis": "along c", "isotope": "55Mn", "quadrupole_coupling_size_MHz": 6.89, "highest_NQR_line_MHz": 2.07}}}, "ground_state": {"method": "r²SCAN", "program": "dft", "energy_above_hull_meV_per_atom": 49, "magnetic_order": "ferromagnetic", "kind_of_order_is_decided_in_this_method": false}, "notes_on_the_results": {"notes": ["By Löwdin's projections, Mn1's d orbitals hold 6.01 electrons, and dxy + dx²−y² − (dxz + dyz)/2 − dz² is 0.00, with z along the axis of Vzz; Mn2's d orbitals hold 5.98 electrons, and dxy + dx²−y² − (dxz + dyz)/2 − dz² is 0.00, with z along the axis of Vzz. These counts move charge from anions to cations, so they compare only between sites with like neighbours, and to about 0.03 electron. A positive imbalance makes Vzz more positive, but uneven p orbitals, which aren't counted, often outweigh it.", "At Hf, Ta1 and Ta2, a coarser mesh of k-points may change the gradient by up to a quarter, or by 0.04 × 10²¹ V/m² where it is small.", "The remaining notes are on the crystal's structure and ground state.", "The magnetic order is undecided, since the lowest states are too close to rank with confidence. DFT often gives a metal weak moments that the real one lacks, so this one's may not be real."]}, "run_times": {"this_property": ["r²SCAN single point with electric field gradients, 2 runs (8 atoms, spin-polarised): 58 s (1,734 k-points) and 81 s (3,528 k-points) on 16 vCPUs (AMD EPYC).", "r²SCAN single point (8 atoms, 768 k-points, spin-polarised): 1.7 min on 4 vCPUs (AMD EPYC).", "Together these used 44 vCPU-minutes."]}}